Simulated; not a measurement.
{"material": "Ni₄B₃ on Si(110)", "family": "metallic compounds on silicon and germanium", "design": {"semiconductor": "Si", "face": "(110)", "contact": "Ni4B3"}, "name": "Ni₄B₃ on Si(110)", "semiconductor": "Si", "semiconductor_face": "(110)", "contact": "Ni4B3", "contact_structure": "relaxed from COD 1510942", "contact_space_group": "C2/c", "spin": "none, so any magnetic order is left out", "terminating_element": null, "segregated_element": null, "method": "Periodic cells of alternating semiconductor and contact, each with two interfaces and its own orientation of the contact, which takes the strain. The learned potential PET-MAD chose each cell's endings and arrangement. Our DFT code then relaxed all but the semiconductor's middle in r²SCAN (PAW, 480 eV). A barrier joins r²SCAN's Fermi level to the bulk's HSE06 band edges through the electrostatic potential in that middle, with spin–orbit coupling in the valence edge. It and the interface energy are means of the cell's two interfaces. The interface energy is against the bulk semiconductor and the strained contact, whose strain energy is the learned potential's, at the chemical potentials given, which are in the middle of any range that is left free, and against the pure element for any added atoms. That with no reservoir has each cell at the potentials that favour it least, of those that the two crystals allow. A relaxation has settled once its forces are under 0.12 eV/Å and the next step promises under 0.03 eV, or once they are under 0.35 eV/Å and two steps have gained under 0.03 eV.", "check_against_measurements": {"summary": "This method failed its comparison with measurements on such contacts. Against published barriers of 12 compound contacts on Si and Ge, half of them sputtered nitrides and most with one reading, it was 0.30 eV off (root mean square). The difference between two contacts was 0.36 eV off, which is worse than the 0.26 eV of predicting none, and had the right sign in only 7 of 18 pairs that differ by 0.2 eV or more. Three of the nitrides, including the worst miss, had an amorphous layer at the interface, which the calculation lacks, but it fails without them too. SiGe and interface energies are unchecked. So these values are this method's, and aren't known to be a real contact's.", "properties": {}}, "notes": ["every interface is clean and at 0 K; the search lets the outer 3 to 4 Å of each crystal mix, which for a reactive metal can take up most or all of the contact, as that may be only 11 Å thick", "the search is short and can miss the lowest arrangement, and the barriers have no image lowering or band bending", "the k-mesh is shifted to leave out the zone's centre, so states at a band's very edge aren't sampled; a negative barrier means that the Fermi level lies in the band, and its size is rough", "VASP supplied the band edges' small steps from the k-mesh to the true extrema, and the spin–orbit shift"], "electron_barrier_eV": 0.54, "hole_barrier_eV": 0.57, "hse06_band_gap_eV": 1.12, "interface_energy_J_per_m2": 0.53, "interface_energy_with_no_reservoir_J_per_m2": 0.85, "values_are": "means over the cells", "cells_without_a_result": 0, "barrier_standard_error_eV": 0.1, "barrier_standard_error_is": "from the 0.14 eV by which such a contact's cells usually scatter", "chemical_potentials_against_the_elements_eV": {"Si": 0.0, "Ni": -0.24, "B": -0.33}, "cells": [{"contact_face": "(001)", "contact_strains_percent": [1.9, -4.1], "area_angstrom2": 104.6, "formula": "B62Ni101Si140", "electron_barrier_eV": 0.51, "hole_barrier_eV": 0.61, "interface_energy_J_per_m2": 0.46, "k_mesh": [4, 2, 1], "largest_force_eV_per_angstrom": 0.049, "relaxation_settled": true, "thickest_mixed_layer_angstrom": 0.6, "contact_atoms": 163, "contact_atoms_over_3.6_angstrom_from_the_semiconductors": 95, "structure_from_the_learned_potential": {"lattice_angstrom": [[-7.693, 5.44, 0.0], [-3.846, -10.879, 0.0], [-1.089, -4.076, 39.578]], "species": ["Ni", "Ni", "Ni", "Ni", "Ni", "Ni", "Ni", "B", "B", "B", "B", "B", "B", "B", "Ni", "Ni", "Ni", "Ni", "Ni", "Ni", "Ni", "B", "B", "B", "B", "B", "B", "Ni", "Ni", "Ni", "Ni", "Ni", "Ni", "Ni", "Ni", "Ni", "Ni", "Ni", "Ni", "Ni", "Ni", "Si", "Si", "Si", "Si", "Si", "Si", "Si", "Si", "Ni", "Si", "Si", "Si", "Si", "Si", "Si", "Si", "Si", "Si", "Si", "Si", "Si", "Si", "Si", "Si", "Si", "Si", "Si", "Si", "Si", "Si", "Si", "Si", "Si", "Si", "Si", "Si", "Si", "Si", "Si", "Si", "Si", "Si", "Si", "Si", "Si", "Si", "Si", "Si", "Si", "Si", "Si", "Si", "Si", "Si", "Si", "Si", "Si", "Si", "Si", "Si", "Si", "Si", "Si", "Si", "Si", "Si", "Si", "Si", "Si", "Si", "Si", "Si", "Si", "Si", "Si", "Si", "Si", "Si", "Si", "Si", "Si", "Si", "Si", "Si", "Si", "Si", "Si", "Si", "Si", "Si", "Si", "Si", "Si", "Si", "Si", "Si", "Si", "Si", "Si", "Si", "Si", "Si", "Si", "Si", "Si", "Si", "Si", "Si", "Si", "Si", "Si", "Si", "Si", "Si", "Si", "Si", "Si", "Si", "Si", "Si", "Si", "Si", "Si", "Si", "Si", "Si", "Si", "Si", "Si", "Si", "Si", "Si", "Ni", "Si", "Si", "Si", "Ni", "Si", "Si", "Si", "Si", "Si", "Si", "Ni", "Ni", "Ni", "Ni", "Ni", "Ni", "Ni", "Ni", "Ni", "Ni", "Ni", "Ni", "Ni", "B", "B", "B", "Ni", "B", "B", "B", "B", "Ni", "Ni", "Ni", "Ni", "Ni", "Ni", "Ni", "B", "B", "B", "B", "B", "B", "B", "Ni", "Ni", "Ni", "Ni", "Ni", "Ni", "Ni", "B", "B", "B", "B", "B", "B", "B", "Ni", "Ni", "Ni", "Ni", "Ni", "Ni", "Ni", "Ni", "Ni", "Ni", "Ni", "Ni", "Ni", "Ni", "B", "B", "B", "B", "B", "B", "B", "Ni", "Ni", "Ni", "Ni", "Ni", "Ni", "Ni", "B", "B", "B", "B", "B", "B", "B", "Ni", "Ni", "Ni", "Ni", "Ni", "Ni", "Ni", "B", "B", "B", "B", "B", "B", "B", "Ni", "Ni", "Ni", "Ni", "Ni", "Ni", "Ni", "Ni", "Ni", "Ni", "Ni", "Ni", "Ni", "Ni", "B", "B", "B", "B", "B", "B", "B"], "cartesian_positions_angstrom": [[-6.384, -2.44, -17.257], [-6.362, 1.384, -17.236], [-10.194, -5.57, -17.215], [-2.492, 0.64, -17.212], [-6.349, -6.349, -17.201], [-2.477, -3.301, -17.188], [-10.185, -1.674, -17.154], [-5.791, -4.37, -16.882], [-2.016, -1.292, -16.851], [-5.82, 3.379, -16.852], [-5.81, -8.271, -16.819], [-5.82, -0.5, -16.815], [-9.635, -3.592, -16.769], [-1.989, -5.148, -16.72], [-7.924, 3.24, -16.61], [-4.053, 2.448, -16.604], [-4.012, -9.138, -16.534], [-4.083, -1.502, -16.54], [-7.914, -0.628, -16.534], [-7.891, -4.516, -16.53], [-4.024, -5.226, -16.457], [-6.46, -3.414, -15.559], [-6.586, -7.316, -15.453], [-6.609, 4.316, -15.45], [-2.778, -0.315, -15.412], [-6.621, 0.427, -15.358], [-10.391, -2.644, -15.321], [-0.764, -0.21, -15.257], [-4.624, 0.495, -15.164], [-8.442, -6.62, -15.131], [-4.58, -7.291, -15.108], [-8.426, 1.292, -15.088], [-8.337, -2.589, -15.026], [-6.201, 2.377, -15.02], [-2.265, -2.198, -14.98], [-9.95, -4.693, -14.935], [-6.082, -1.527, -14.931], [-6.147, -5.32, -14.887], [-2.405, 1.609, -14.891], [-2.274, -6.135, -14.847], [-4.463, -3.444, -14.676], [-7.941, 3.436, -14.01], [-4.028, -1.279, -13.908], [-4.251, -9.254, -13.854], [-7.893, -0.588, -13.859], [-4.455, 2.207, -13.688], [-4.204, -5.585, -13.668], [-2.401, -3.975, -13.59], [-6.445, -3.453, -13.475], [-6.574, -7.261, -13.412], [-8.061, -5.284, -13.402], [-9.51, -3.326, -13.295], [-5.474, -8.286, -11.773], [-7.679, 3.712, -11.676], [-5.61, 2.598, -11.561], [-3.825, -1.475, -11.56], [-7.716, -6.723, -11.519], [-7.664, -1.098, -11.485], [-3.9, -6.589, -11.49], [-1.996, -2.961, -11.469], [-5.874, -2.599, -11.37], [-9.602, -2.368, -11.257], [-7.674, 5.349, -9.834], [-1.88, 1.318, -9.787], [-3.8, -0.031, -9.688], [-9.638, -4.085, -9.638], [-5.677, 1.355, -9.589], [-7.682, -5.412, -9.584], [-7.663, 0.122, -9.524], [-5.824, -4.021, -9.526], [-3.925, -5.377, -9.516], [-1.964, -4.11, -9.478], [-5.762, -8.212, -7.78], [-7.667, 4.098, -7.778], [-3.825, -1.331, -7.703], [-9.631, -2.741, -7.688], [-7.706, -1.352, -7.683], [-5.739, 2.737, -7.691], [-7.663, -6.806, -7.692], [-3.871, -6.828, -7.679], [-1.912, -2.681, -7.646], [-5.77, -2.668, -7.634], [-5.76, -4.077, -5.754], [-5.772, 1.367, -5.772], [-1.924, -4.077, -5.756], [-5.762, -9.52, -5.8], [-9.609, -4.089, -5.764], [-3.845, 0.015, -5.771], [-7.676, -5.442, -5.768], [0.008, -0.008, -5.806], [-3.848, -5.446, -5.767], [-7.7, 0.007, -5.762], [-3.846, -1.36, -3.846], [-7.693, -6.8, -3.846], [-7.693, 4.08, -3.846], [-3.846, -6.8, -3.846], [-7.693, -1.36, -3.846], [-5.77, -8.159, -3.846], [-5.77, -2.72, -3.846], [-9.616, -2.72, -3.846], [-1.923, -2.72, -3.846], [-5.77, 2.72, -3.846], [-5.77, -9.519, -1.923], [-5.77, -4.08, -1.923], [-9.616, -4.08, -1.923], [-1.923, -4.08, -1.923], [-5.77, 1.36, -1.923], [-3.846, -5.44, -1.923], [-3.846, 0.0, -1.923], [-7.693, 0.0, -1.923], [0.0, 0.0, -1.923], [-7.693, -5.44, -1.923], [-3.846, -6.8, 0.0], [-3.846, -1.36, 0.0], [-7.693, -1.36, 0.0], [-7.693, 4.08, 0.0], [-7.693, -6.8, 0.0], [-1.923, -2.72, 0.0], [-5.77, -8.159, 0.0], [-5.77, 2.72, 0.0], [-9.616, -2.72, 0.0], [-5.77, -2.72, 0.0], [-1.923, -4.08, 1.923], [-5.77, -9.519, 1.923], [-5.77, 1.36, 1.923], [-9.616, -4.08, 1.923], [-5.77, -4.08, 1.923], [0.0, 0.0, 1.923], [-3.846, -5.44, 1.923], [-7.693, -5.44, 1.923], [-7.693, 0.0, 1.923], [-3.846, 0.0, 1.923], [-7.693, 4.08, 3.846], [-3.846, -6.8, 3.846], [-7.693, -6.8, 3.846], [-7.693, -1.36, 3.846], [-3.846, -1.36, 3.846], [-9.616, -2.72, 3.846], [-1.923, -2.72, 3.846], [-5.77, -2.72, 3.846], [-5.77, 2.72, 3.846], [-5.77, -8.159, 3.846], [-9.644, -4.098, 5.746], [-1.91, -4.123, 5.729], [-5.809, -4.109, 5.747], [-5.74, 1.397, 5.83], [-5.762, -9.492, 5.79], [-7.657, 0.016, 5.762], [-0.014, -0.028, 5.785], [-3.827, 0.021, 5.741], [-7.731, -5.48, 5.834], [-3.871, -5.42, 5.756], [-3.786, -1.472, 7.537], [-9.685, -2.609, 7.556], [-7.711, 3.984, 7.678], [-5.769, -8.072, 7.699], [-7.682, -1.408, 7.629], [-5.754, -2.72, 7.625], [-3.886, -6.692, 7.728], [-1.905, -2.835, 7.669], [-7.721, -6.738, 7.889], [-5.761, 2.658, 7.88], [-3.725, -0.145, 9.396], [-9.694, -3.931, 9.421], [-11.425, -5.478, 9.52], [-1.963, 1.37, 9.526], [-5.726, 1.03, 9.684], [-5.703, -3.83, 9.669], [-7.711, -5.111, 9.718], [-7.884, -0.298, 9.658], [-3.946, -5.375, 9.709], [-1.922, -4.154, 9.628], [-7.098, 3.987, 11.397], [-0.922, 0.645, 11.432], [-6.562, -8.384, 11.502], [-3.093, -1.046, 11.507], [-10.623, -3.403, 11.549], [-6.872, 0.26, 11.538], [-5.004, -2.647, 11.682], [-8.528, 2.102, 11.617], [-4.871, 1.462, 11.944], [-4.4, -6.17, 11.926], [-8.302, -5.462, 11.974], [-8.292, -1.529, 11.951], [-2.879, -3.14, 12.695], [-6.498, -6.406, 12.943], [-1.192, -1.286, 12.993], [-4.861, -8.224, 13.004], [-4.995, -0.571, 12.991], [-5.042, 3.468, 12.988], [-2.637, -7.046, 13.002], [-10.405, -5.442, 13.029], [-8.798, -3.518, 13.045], [-2.81, 0.66, 13.08], [-8.875, 0.438, 13.082], [-5.004, -4.358, 13.124], [-6.585, -2.455, 13.274], [-6.98, -4.437, 13.451], [-3.145, -5.094, 13.457], [-7.039, -0.474, 13.489], [-6.536, 1.506, 13.572], [-7.037, 3.466, 13.601], [-6.94, -8.259, 13.612], [-3.128, -1.323, 13.621], [-10.795, -3.557, 13.656], [-8.29, -5.499, 14.578], [-4.49, -10.141, 14.602], [-4.451, -6.292, 14.618], [-4.459, -2.413, 14.635], [-8.482, 2.352, 14.66], [-4.428, 1.543, 14.659], [-8.373, -1.555, 14.64], [-3.972, -0.389, 14.92], [-7.752, -3.467, 14.927], [-7.807, 0.45, 14.948], [-7.816, 4.299, 14.988], [-7.755, -7.368, 14.991], [-3.969, -4.32, 14.977], [-3.906, -8.172, 15.043], [-6.01, -0.494, 15.289], [-5.996, 3.384, 15.322], [-5.967, -8.288, 15.346], [-2.188, -5.171, 15.318], [-2.168, -1.21, 15.351], [-6.02, -4.403, 15.331], [-9.799, -3.64, 15.354], [-0.788, -0.175, 16.434], [-8.479, -6.411, 16.407], [-4.632, -7.197, 16.436], [-8.505, 1.361, 16.418], [-4.633, 0.568, 16.419], [-8.464, -2.523, 16.42], [-4.642, -3.326, 16.426], [-2.612, 0.637, 16.952], [-10.302, -5.596, 16.913], [-6.456, -6.374, 16.908], [-2.618, -3.248, 16.893], [-6.457, 1.411, 16.89], [-2.603, -7.15, 16.891], [-6.453, -2.473, 16.89], [-4.129, -9.134, 16.954], [-7.976, -4.468, 16.902], [-4.14, -5.257, 16.927], [-7.992, 3.314, 16.932], [-4.143, 2.528, 16.948], [-7.982, -0.568, 16.907], [-4.147, -1.358, 16.908], [-5.961, -8.303, 17.424], [-9.796, -3.65, 17.408], [-5.962, -4.419, 17.392], [-2.124, -1.302, 17.412], [-5.966, 3.355, 17.397], [-2.117, -5.193, 17.388], [-5.959, -0.524, 17.374], [-0.755, -0.244, 18.525], [-8.456, -6.449, 18.499], [-4.605, -7.235, 18.524], [-8.451, 1.307, 18.5], [-4.606, 0.526, 18.511], [-8.448, -2.568, 18.493], [-4.601, -3.353, 18.5], [-2.835, -0.38, 18.873], [-6.687, 4.284, 18.857], [-6.692, -7.38, 18.85], [-2.835, -4.261, 18.835], [-6.684, 0.401, 18.836], [-10.531, -2.71, 18.832], [-6.684, -3.49, 18.831], [-2.272, 1.609, 19.226], [-9.993, -4.608, 19.2], [-6.128, -5.387, 19.188], [-2.274, -2.284, 19.192], [-6.13, 2.384, 19.19], [-2.306, -6.164, 19.18], [-6.134, -1.498, 19.17], [-7.46, 5.166, 20.327], [-7.458, -6.5, 20.275], [-3.618, -7.284, 20.316], [-7.458, 1.283, 20.295], [-3.608, 0.502, 20.307], [-7.458, -2.613, 20.278], [-3.608, -3.387, 20.295], [-1.787, -0.365, 20.811], [-9.491, -6.578, 20.782], [-5.631, -7.356, 20.822], [-1.796, -4.251, 20.785], [-5.639, 0.416, 20.791], [-9.484, -2.699, 20.761], [-5.633, -3.464, 20.777], [-4.064, -9.229, 20.819], [-7.918, -4.563, 20.753], [-4.078, -5.335, 20.776], [-7.904, 3.219, 20.775], [-4.065, 2.429, 20.764], [-7.915, -0.668, 20.737], [-4.056, -1.447, 20.738], [-2.226, 1.567, 21.324], [-9.956, -4.645, 21.28], [-6.109, -5.413, 21.261], [-2.251, -2.314, 21.276], [-6.101, 2.356, 21.278], [-9.981, -0.778, 21.239], [-6.125, -1.541, 21.236]]}, "structure_relaxed_in_r2scan": {"lattice_angstrom": [[-7.693, 5.44, 0.0], [-3.846, -10.879, 0.0], [-1.095, -4.106, 39.588]], "species": ["Ni", "Ni", "Ni", "Ni", "Ni", "Ni", "Ni", "B", "B", "B", "B", "B", "B", "B", "Ni", "Ni", "Ni", "Ni", "Ni", "Ni", "Ni", "B", "B", "B", "B", "B", "B", "Ni", "Ni", "Ni", "Ni", "Ni", "Ni", "Ni", "Ni", "Ni", "Ni", "Ni", "Ni", "Ni", "Ni", "Si", "Si", "Si", "Si", "Si", "Si", "Si", "Si", "Ni", "Si", "Si", "Si", "Si", "Si", "Si", "Si", "Si", "Si", "Si", "Si", "Si", "Si", "Si", "Si", "Si", "Si", "Si", "Si", "Si", "Si", "Si", "Si", "Si", "Si", "Si", "Si", "Si", "Si", "Si", "Si", "Si", "Si", "Si", "Si", "Si", "Si", "Si", "Si", "Si", "Si", "Si", "Si", "Si", "Si", "Si", "Si", "Si", "Si", "Si", "Si", "Si", "Si", "Si", "Si", "Si", "Si", "Si", "Si", "Si", "Si", "Si", "Si", "Si", "Si", "Si", "Si", "Si", "Si", "Si", "Si", "Si", "Si", "Si", "Si", "Si", "Si", "Si", "Si", "Si", "Si", "Si", "Si", "Si", "Si", "Si", "Si", "Si", "Si", "Si", "Si", "Si", "Si", "Si", "Si", "Si", "Si", "Si", "Si", "Si", "Si", "Si", "Si", "Si", "Si", "Si", "Si", "Si", "Si", "Si", "Si", "Si", "Si", "Si", "Si", "Si", "Si", "Si", "Si", "Si", "Si", "Si", "Si", "Ni", "Si", "Si", "Si", "Ni", "Si", "Si", "Si", "Si", "Si", "Si", "Ni", "Ni", "Ni", "Ni", "Ni", "Ni", "Ni", "Ni", "Ni", "Ni", "Ni", "Ni", "Ni", "B", "B", "B", "Ni", "B", "B", "B", "B", "Ni", "Ni", "Ni", "Ni", "Ni", "Ni", "Ni", "B", "B", "B", "B", "B", "B", "B", "Ni", "Ni", "Ni", "Ni", "Ni", "Ni", "Ni", "B", "B", "B", "B", "B", "B", "B", "Ni", "Ni", "Ni", "Ni", "Ni", "Ni", "Ni", "Ni", "Ni", "Ni", "Ni", "Ni", "Ni", "Ni", "B", "B", "B", "B", "B", "B", "B", "Ni", "Ni", "Ni", "Ni", "Ni", "Ni", "Ni", "B", "B", "B", "B", "B", "B", "B", "Ni", "Ni", "Ni", "Ni", "Ni", "Ni", "Ni", "B", "B", "B", "B", "B", "B", "B", "Ni", "Ni", "Ni", "Ni", "Ni", "Ni", "Ni", "Ni", "Ni", "Ni", "Ni", "Ni", "Ni", "Ni", "B", "B", "B", "B", "B", "B", "B"], "cartesian_positions_angstrom": [[-6.392, -2.449, -17.261], [-6.35, 1.379, -17.243], [-10.187, -5.568, -17.226], [-2.477, 0.636, -17.219], [-6.342, -6.354, -17.207], [-2.476, -3.297, -17.2], [-10.169, -1.675, -17.16], [-5.796, -4.379, -16.878], [-2.03, -1.298, -16.848], [-5.832, 3.388, -16.871], [-5.83, -8.271, -16.826], [-5.834, -0.501, -16.809], [-9.644, -3.589, -16.768], [-1.984, -5.134, -16.721], [-7.929, 3.241, -16.604], [-4.07, 2.439, -16.591], [-4.024, -9.136, -16.517], [-4.095, -1.498, -16.544], [-7.909, -0.634, -16.536], [-7.889, -4.518, -16.515], [-4.022, -5.245, -16.456], [-6.443, -3.411, -15.549], [-6.587, -7.322, -15.449], [-6.6, 4.318, -15.449], [-2.784, -0.324, -15.402], [-6.621, 0.422, -15.335], [-10.383, -2.623, -15.306], [-0.774, -0.224, -15.259], [-4.628, 0.472, -15.148], [-8.438, -6.604, -15.148], [-4.585, -7.283, -15.104], [-8.416, 1.295, -15.07], [-8.319, -2.574, -15.022], [-6.184, 2.386, -15.055], [-2.248, -2.206, -14.978], [-9.955, -4.685, -14.942], [-6.072, -1.533, -14.92], [-6.154, -5.335, -14.884], [-2.397, 1.618, -14.921], [-2.274, -6.124, -14.853], [-4.461, -3.454, -14.661], [-7.913, 3.421, -14.009], [-4.012, -1.296, -13.901], [-4.238, -9.262, -13.862], [-7.896, -0.585, -13.862], [-4.482, 2.171, -13.673], [-4.196, -5.582, -13.65], [-2.4, -3.995, -13.582], [-6.433, -3.479, -13.47], [-6.606, -7.289, -13.414], [-8.069, -5.276, -13.403], [-9.509, -3.303, -13.306], [-5.453, -8.315, -11.788], [-7.687, 3.704, -11.656], [-5.605, 2.596, -11.536], [-3.824, -1.49, -11.547], [-7.74, -6.696, -11.515], [-7.658, -1.104, -11.493], [-3.907, -6.595, -11.484], [-1.998, -2.99, -11.461], [-5.868, -2.62, -11.376], [-9.601, -2.371, -11.253], [-7.691, 5.349, -9.833], [-1.896, 1.323, -9.777], [-3.804, -0.041, -9.681], [-9.652, -4.087, -9.634], [-5.679, 1.345, -9.575], [-7.686, -5.396, -9.578], [-7.664, 0.11, -9.526], [-5.823, -4.022, -9.516], [-3.931, -5.39, -9.505], [-1.969, -4.127, -9.468], [-5.771, -8.212, -7.774], [-7.673, 4.093, -7.782], [-3.824, -1.338, -7.699], [-9.638, -2.744, -7.686], [-7.709, -1.361, -7.686], [-5.741, 2.738, -7.692], [-7.67, -6.801, -7.692], [-3.88, -6.835, -7.67], [-1.914, -2.688, -7.647], [-5.768, -2.668, -7.631], [-5.76, -4.077, -5.754], [-5.775, 1.367, -5.774], [-1.923, -4.077, -5.756], [-5.768, -9.521, -5.798], [-9.613, -4.09, -5.762], [-3.847, 0.013, -5.773], [-7.677, -5.44, -5.768], [0.005, -0.01, -5.81], [-3.847, -5.446, -5.766], [-7.701, 0.003, -5.767], [-3.846, -1.36, -3.846], [-7.693, -6.8, -3.846], [-7.693, 4.08, -3.846], [-3.846, -6.8, -3.846], [-7.693, -1.36, -3.846], [-5.77, -8.159, -3.846], [-5.77, -2.72, -3.846], [-9.616, -2.72, -3.846], [-1.923, -2.72, -3.846], [-5.77, 2.72, -3.846], [-5.77, -9.519, -1.923], [-5.77, -4.08, -1.923], [-9.616, -4.08, -1.923], [-1.923, -4.08, -1.923], [-5.77, 1.36, -1.923], [-3.846, -5.44, -1.923], [-3.846, 0.0, -1.923], [-7.693, 0.0, -1.923], [0.0, 0.0, -1.923], [-7.693, -5.44, -1.923], [-3.846, -6.8, 0.0], [-3.846, -1.36, 0.0], [-7.693, -1.36, 0.0], [-7.693, 4.08, 0.0], [-7.693, -6.8, 0.0], [-1.923, -2.72, 0.0], [-5.77, -8.159, 0.0], [-5.77, 2.72, 0.0], [-9.616, -2.72, 0.0], [-5.77, -2.72, 0.0], [-1.923, -4.08, 1.923], [-5.77, -9.519, 1.923], [-5.77, 1.36, 1.923], [-9.616, -4.08, 1.923], [-5.77, -4.08, 1.923], [0.0, 0.0, 1.923], [-3.846, -5.44, 1.923], [-7.693, -5.44, 1.923], [-7.693, 0.0, 1.923], [-3.846, 0.0, 1.923], [-7.693, 4.08, 3.846], [-3.846, -6.8, 3.846], [-7.693, -6.8, 3.846], [-7.693, -1.36, 3.846], [-3.846, -1.36, 3.846], [-9.616, -2.72, 3.846], [-1.923, -2.72, 3.846], [-5.77, -2.72, 3.846], [-5.77, 2.72, 3.846], [-5.77, -8.159, 3.846], [-9.646, -4.095, 5.752], [-1.913, -4.116, 5.737], [-5.808, -4.105, 5.75], [-5.738, 1.397, 5.83], [-5.762, -9.49, 5.79], [-7.657, 0.024, 5.758], [-0.016, -0.027, 5.782], [-3.826, 0.022, 5.742], [-7.732, -5.476, 5.832], [-3.868, -5.412, 5.749], [-3.786, -1.47, 7.542], [-9.678, -2.588, 7.55], [-7.722, 3.978, 7.67], [-5.755, -8.054, 7.688], [-7.673, -1.389, 7.628], [-5.756, -2.717, 7.629], [-3.876, -6.667, 7.723], [-1.912, -2.846, 7.694], [-7.723, -6.733, 7.885], [-5.768, 2.654, 7.881], [-3.709, -0.122, 9.396], [-9.708, -3.906, 9.421], [-11.417, -5.476, 9.493], [-1.969, 1.411, 9.527], [-5.728, 1.022, 9.694], [-5.714, -3.807, 9.685], [-7.722, -5.098, 9.709], [-7.923, -0.341, 9.688], [-3.96, -5.36, 9.719], [-1.926, -4.143, 9.686], [-7.1, 4.016, 11.352], [-0.908, 0.646, 11.422], [-6.575, -8.363, 11.486], [-3.1, -1.045, 11.496], [-10.659, -3.356, 11.54], [-6.857, 0.259, 11.533], [-5.01, -2.624, 11.695], [-8.468, 2.106, 11.68], [-4.856, 1.447, 11.982], [-4.405, -6.179, 11.929], [-8.294, -5.472, 11.968], [-8.293, -1.533, 11.944], [-2.886, -3.155, 12.632], [-6.51, -6.418, 12.924], [-1.2, -1.298, 12.967], [-4.875, -8.242, 13.001], [-5.006, -0.599, 12.991], [-5.059, 3.466, 12.996], [-2.648, -7.045, 13.013], [-10.413, -5.433, 12.986], [-8.816, -3.531, 13.026], [-2.823, 0.654, 13.07], [-8.886, 0.403, 13.1], [-5.026, -4.372, 13.108], [-6.611, -2.478, 13.276], [-6.998, -4.455, 13.434], [-3.158, -5.08, 13.45], [-7.039, -0.495, 13.479], [-6.575, 1.502, 13.56], [-7.046, 3.469, 13.576], [-6.96, -8.271, 13.595], [-3.121, -1.347, 13.606], [-10.797, -3.566, 13.642], [-8.319, -5.509, 14.573], [-4.511, -10.152, 14.586], [-4.477, -6.299, 14.613], [-4.466, -2.429, 14.617], [-8.52, 2.338, 14.646], [-4.476, 1.534, 14.646], [-8.385, -1.57, 14.64], [-3.996, -0.413, 14.898], [-7.774, -3.487, 14.909], [-7.831, 0.432, 14.937], [-7.836, 4.281, 14.975], [-7.789, -7.386, 14.966], [-3.987, -4.34, 14.966], [-3.934, -8.179, 15.017], [-6.022, -0.484, 15.282], [-6.028, 3.385, 15.321], [-5.995, -8.284, 15.335], [-2.207, -5.187, 15.321], [-2.178, -1.2, 15.341], [-6.041, -4.406, 15.318], [-9.823, -3.62, 15.35], [-0.769, -0.177, 16.421], [-8.471, -6.414, 16.397], [-4.623, -7.198, 16.43], [-8.488, 1.361, 16.413], [-4.613, 0.569, 16.418], [-8.45, -2.519, 16.417], [-4.637, -3.333, 16.414], [-2.592, 0.636, 16.976], [-10.284, -5.592, 16.936], [-6.438, -6.373, 16.94], [-2.603, -3.254, 16.915], [-6.433, 1.412, 16.935], [-2.586, -7.156, 16.934], [-6.435, -2.478, 16.927], [-4.132, -9.13, 16.912], [-7.983, -4.468, 16.867], [-4.144, -5.258, 16.906], [-7.996, 3.315, 16.898], [-4.141, 2.531, 16.907], [-7.981, -0.569, 16.878], [-4.152, -1.361, 16.859], [-5.951, -8.304, 17.418], [-9.792, -3.652, 17.41], [-5.956, -4.421, 17.384], [-2.124, -1.303, 17.404], [-5.956, 3.358, 17.392], [-2.109, -5.195, 17.383], [-5.949, -0.525, 17.366], [-0.729, -0.232, 18.522], [-8.426, -6.448, 18.495], [-4.578, -7.231, 18.528], [-8.422, 1.313, 18.498], [-4.574, 0.534, 18.507], [-8.418, -2.572, 18.496], [-4.571, -3.342, 18.5], [-2.791, -0.355, 18.867], [-6.654, 4.302, 18.846], [-6.65, -7.358, 18.849], [-2.797, -4.237, 18.831], [-6.642, 0.427, 18.831], [-10.492, -2.69, 18.844], [-6.637, -3.464, 18.832], [-2.256, 1.625, 19.229], [-9.983, -4.598, 19.203], [-6.11, -5.371, 19.196], [-2.256, -2.268, 19.195], [-6.112, 2.402, 19.2], [-2.292, -6.149, 19.186], [-6.121, -1.48, 19.178], [-7.456, 5.151, 20.334], [-7.452, -6.508, 20.28], [-3.618, -7.291, 20.33], [-7.451, 1.278, 20.3], [-3.599, 0.491, 20.312], [-7.456, -2.617, 20.292], [-3.604, -3.394, 20.303], [-1.784, -0.369, 20.787], [-9.488, -6.573, 20.754], [-5.632, -7.356, 20.813], [-1.79, -4.245, 20.754], [-5.633, 0.42, 20.756], [-9.483, -2.69, 20.741], [-5.635, -3.462, 20.75], [-4.064, -9.251, 20.845], [-7.92, -4.578, 20.779], [-4.078, -5.349, 20.804], [-7.896, 3.202, 20.821], [-4.058, 2.411, 20.799], [-7.91, -0.682, 20.775], [-4.053, -1.467, 20.782], [-2.217, 1.557, 21.334], [-9.949, -4.644, 21.29], [-6.111, -5.412, 21.272], [-2.239, -2.323, 21.286], [-6.083, 2.355, 21.293], [-9.975, -0.774, 21.251], [-6.11, -1.545, 21.243]]}}, {"contact_face": "(001)", "contact_strains_percent": [5.7, -3.0], "area_angstrom2": 62.8, "formula": "B37Ni59Si84", "electron_barrier_eV": 0.58, "hole_barrier_eV": 0.54, "interface_energy_J_per_m2": 0.61, "rough_electron_barriers_at_the_semiconductors_upper_and_lower_faces_from_the_field_in_its_middle_eV": [0.47, 0.69], "k_mesh": [4, 4, 1], "largest_force_eV_per_angstrom": 0.087, "relaxation_settled": true, "thickest_mixed_layer_angstrom": 1.4, "contact_atoms": 96, "contact_atoms_over_3.6_angstrom_from_the_semiconductors": 53, "structure_from_the_learned_potential": {"lattice_angstrom": [[3.846, 5.44, 0.0], [-7.693, 5.44, 0.0], [-5.324, 0.037, 39.469]], "species": ["B", "B", "B", "B", "Ni", "Ni", "Ni", "Ni", "Ni", "Ni", "Ni", "Ni", "B", "B", "B", "B", "Ni", "Ni", "B", "Ni", "Ni", "Ni", "Ni", "Si", "Ni", "Ni", "Si", "Si", "Si", "Si", "Si", "Ni", "Si", "Si", "Si", "Si", "Si", "Si", "Si", "Si", "Si", "Si", "Si", "Si", "Si", "Si", "Si", "Si", "Si", "Si", "Si", "Si", "Si", "Si", "Si", "Si", "Si", "Si", "Si", "Si", "Si", "Si", "Si", "Si", "Si", "Si", "Si", "Si", "Si", "Si", "Si", "Si", "Si", "Si", "Si", "Si", "Si", "Si", "Si", "Si", "Si", "Si", "Si", "Si", "Si", "Si", "Si", "Si", "Si", "Si", "Si", "Si", "Si", "Si", "Si", "Si", "Si", "Si", "Si", "Si", "Si", "Si", "Si", "Si", "Si", "Si", "Ni", "Si", "Si", "Ni", "Si", "Si", "Ni", "Ni", "Ni", "Ni", "Ni", "B", "B", "Ni", "B", "Ni", "Ni", "B", "B", "B", "B", "B", "Ni", "Ni", "Ni", "Ni", "Ni", "Ni", "Ni", "Ni", "B", "B", "B", "B", "Ni", "Ni", "Ni", "Ni", "B", "B", "B", "B", "Ni", "Ni", "Ni", "Ni", "B", "B", "B", "B", "Ni", "Ni", "Ni", "Ni", "Ni", "Ni", "Ni", "Ni", "B", "B", "B", "B", "Ni", "Ni", "Ni", "Ni", "B", "B", "B", "B", "Ni", "Ni", "Ni", "Ni"], "cartesian_positions_angstrom": [[-0.281, 2.679, -17.246], [-4.063, 5.449, -17.235], [-4.039, 9.476, -17.156], [-0.231, 6.773, -17.135], [-6.072, 5.193, -16.99], [-2.261, 2.469, -16.974], [1.602, 3.863, -16.941], [-2.245, 6.579, -16.852], [-4.588, 7.435, -16.68], [-0.707, 4.715, -16.678], [3.136, 5.975, -16.64], [-4.533, 3.31, -16.624], [1.032, 1.764, -16.421], [-2.722, 4.528, -16.41], [1.135, 5.851, -16.328], [-2.716, 8.463, -16.299], [-0.413, 2.678, -15.214], [-4.072, 5.542, -15.195], [1.714, 2.836, -15.103], [-0.155, 6.732, -15.048], [-4.089, 9.266, -15.038], [-2.693, 3.59, -14.71], [-6.412, 6.165, -14.72], [-1.686, 9.409, -14.622], [1.427, 4.863, -14.596], [-2.514, 7.439, -13.963], [-0.749, 4.7, -13.926], [-2.101, 1.659, -13.696], [-4.736, 7.353, -13.646], [3.471, 5.484, -13.432], [-2.996, 5.333, -13.247], [0.776, 2.597, -13.216], [-1.986, 8.274, -11.85], [-0.136, 3.985, -11.646], [-2.032, 2.598, -11.487], [-3.838, 4.096, -11.457], [-5.618, 8.176, -11.443], [-3.843, 9.688, -11.439], [-1.918, 6.871, -9.815], [-0.036, 5.409, -9.731], [-3.811, 5.47, -9.573], [1.9, 6.731, -9.579], [-5.722, 6.82, -9.549], [-7.656, 5.504, -9.513], [-1.895, 8.15, -7.778], [-0.031, 4.077, -7.749], [-1.944, 2.698, -7.686], [-3.831, 4.094, -7.673], [1.934, 2.766, -7.666], [-3.81, 9.521, -7.659], [-1.913, 6.815, -5.808], [-5.765, 6.814, -5.764], [-1.925, 1.347, -5.763], [-3.84, 5.453, -5.76], [0.014, 0.006, -5.752], [-0.009, 5.428, -5.797], [-3.846, 4.08, -3.846], [-3.846, 9.519, -3.846], [0.0, 4.08, -3.846], [-1.923, 8.159, -3.846], [1.923, 2.72, -3.846], [-1.923, 2.72, -3.846], [-1.923, 6.8, -1.923], [-5.77, 6.8, -1.923], [-1.923, 1.36, -1.923], [-3.846, 5.44, -1.923], [0.0, 0.0, -1.923], [0.0, 5.44, -1.923], [-3.846, 4.08, 0.0], [-3.846, 9.519, 0.0], [0.0, 4.08, 0.0], [-1.923, 8.159, 0.0], [1.923, 2.72, 0.0], [-1.923, 2.72, 0.0], [-1.923, 6.8, 1.923], [-5.77, 6.8, 1.923], [-1.923, 1.36, 1.923], [-3.846, 5.44, 1.923], [0.0, 0.0, 1.923], [0.0, 5.44, 1.923], [-3.846, 4.08, 3.846], [-3.846, 9.519, 3.846], [0.0, 4.08, 3.846], [-1.923, 8.159, 3.846], [1.923, 2.72, 3.846], [-1.923, 2.72, 3.846], [-1.934, 6.791, 5.735], [-5.744, 6.803, 5.781], [-1.946, 1.36, 5.808], [-3.841, 5.417, 5.785], [0.001, 0.029, 5.779], [-0.017, 5.425, 5.758], [-1.957, 8.199, 7.598], [-0.021, 3.969, 7.609], [-5.717, 8.205, 7.684], [-3.874, 4.065, 7.729], [-3.822, 9.597, 7.733], [-1.966, 2.665, 7.802], [-1.922, 6.678, 9.352], [0.002, 5.357, 9.432], [-5.77, 7.006, 9.689], [-3.898, 5.47, 9.671], [-7.575, 5.513, 9.688], [1.896, 6.672, 9.745], [-2.161, 7.722, 11.389], [-4.189, 3.838, 11.461], [-4.475, 7.27, 11.557], [-0.537, 4.551, 11.558], [-2.973, 10.012, 11.76], [-2.625, 5.451, 11.935], [1.354, 7.049, 12.046], [1.275, 2.816, 12.08], [-0.735, 6.797, 12.984], [-0.752, 2.72, 13.02], [-4.858, 5.228, 13.097], [-4.657, 9.417, 13.113], [0.813, 4.937, 13.374], [2.551, 6.023, 13.455], [-1.439, 4.741, 13.473], [-6.965, 6.206, 13.472], [-5.12, 7.297, 13.512], [-3.09, 3.427, 13.489], [-3.054, 7.489, 13.59], [-1.342, 8.672, 13.6], [-0.594, 5.664, 14.774], [-0.593, 1.612, 14.791], [-4.419, 8.387, 14.832], [-4.433, 4.322, 14.834], [1.232, 2.792, 14.939], [-2.632, 9.558, 15.014], [1.215, 6.823, 15.03], [-2.638, 5.431, 15.074], [-4.938, 6.31, 15.376], [-1.096, 3.574, 15.363], [-1.09, 7.646, 15.389], [2.751, 4.952, 15.385], [0.741, 4.744, 15.597], [-6.945, 6.118, 15.621], [-3.102, 3.363, 15.639], [-3.094, 7.449, 15.667], [-4.485, 8.337, 16.83], [-4.481, 4.253, 16.83], [-0.639, 5.6, 16.81], [-0.634, 1.542, 16.811], [-2.349, 8.348, 17.104], [-2.34, 4.267, 17.087], [1.5, 5.623, 17.074], [-6.193, 6.986, 17.094], [-6.874, 4.951, 17.329], [-3.035, 6.298, 17.36], [-3.03, 2.219, 17.336], [0.82, 3.578, 17.316], [-5.587, 7.996, 18.52], [-5.585, 3.921, 18.513], [-1.727, 5.274, 18.518], [-1.732, 1.196, 18.503], [2.581, 4.66, 18.77], [-5.113, 6.021, 18.796], [-1.265, 7.383, 18.77], [-1.258, 3.3, 18.793], [-3.542, 8.21, 19.122], [-3.533, 4.132, 19.117], [0.311, 5.492, 19.102], [0.311, 1.413, 19.109], [-6.919, 4.888, 19.366], [-3.07, 6.23, 19.392], [-3.073, 2.162, 19.363], [0.778, 3.519, 19.381], [-5.623, 7.917, 20.56], [-5.621, 3.873, 20.53], [-1.768, 5.189, 20.551], [-1.769, 1.156, 20.524], [1.387, 4.533, 20.817], [-6.293, 5.893, 20.837], [-2.477, 7.242, 20.802], [-2.443, 3.168, 20.821], [-4.162, 10.023, 21.061], [-4.169, 5.91, 21.102], [-0.336, 7.294, 21.051], [-0.305, 3.183, 21.108]]}, "structure_relaxed_in_r2scan": {"lattice_angstrom": [[3.846, 5.44, 0.0], [-7.693, 5.44, 0.0], [-5.315, 0.053, 39.465]], "species": ["B", "B", "B", "B", "Ni", "Ni", "Ni", "Ni", "Ni", "Ni", "Ni", "Ni", "B", "B", "B", "B", "Ni", "Ni", "B", "Ni", "Ni", "Ni", "Ni", "Si", "Ni", "Ni", "Si", "Si", "Si", "Si", "Si", "Ni", "Si", "Si", "Si", "Si", "Si", "Si", "Si", "Si", "Si", "Si", "Si", "Si", "Si", "Si", "Si", "Si", "Si", "Si", "Si", "Si", "Si", "Si", "Si", "Si", "Si", "Si", "Si", "Si", "Si", "Si", "Si", "Si", "Si", "Si", "Si", "Si", "Si", "Si", "Si", "Si", "Si", "Si", "Si", "Si", "Si", "Si", "Si", "Si", "Si", "Si", "Si", "Si", "Si", "Si", "Si", "Si", "Si", "Si", "Si", "Si", "Si", "Si", "Si", "Si", "Si", "Si", "Si", "Si", "Si", "Si", "Si", "Si", "Si", "Si", "Ni", "Si", "Si", "Ni", "Si", "Si", "Ni", "Ni", "Ni", "Ni", "Ni", "B", "B", "Ni", "B", "Ni", "Ni", "B", "B", "B", "B", "B", "Ni", "Ni", "Ni", "Ni", "Ni", "Ni", "Ni", "Ni", "B", "B", "B", "B", "Ni", "Ni", "Ni", "Ni", "B", "B", "B", "B", "Ni", "Ni", "Ni", "Ni", "B", "B", "B", "B", "Ni", "Ni", "Ni", "Ni", "Ni", "Ni", "Ni", "Ni", "B", "B", "B", "B", "Ni", "Ni", "Ni", "Ni", "B", "B", "B", "B", "Ni", "Ni", "Ni", "Ni"], "cartesian_positions_angstrom": [[-0.271, 2.678, -17.242], [-4.047, 5.437, -17.21], [-4.025, 9.457, -17.152], [-0.23, 6.78, -17.142], [-6.062, 5.177, -16.998], [-2.258, 2.449, -16.978], [1.622, 3.849, -16.978], [-2.245, 6.574, -16.863], [-4.599, 7.412, -16.632], [-0.679, 4.739, -16.708], [3.15, 5.992, -16.689], [-4.508, 3.323, -16.645], [1.025, 1.755, -16.41], [-2.685, 4.515, -16.375], [1.151, 5.843, -16.332], [-2.707, 8.465, -16.294], [-0.424, 2.702, -15.227], [-4.029, 5.553, -15.169], [1.7, 2.842, -15.111], [-0.148, 6.748, -15.065], [-4.085, 9.287, -15.033], [-2.746, 3.557, -14.68], [-6.395, 6.128, -14.732], [-1.648, 9.389, -14.644], [1.407, 4.848, -14.63], [-2.542, 7.457, -13.949], [-0.72, 4.667, -13.898], [-2.119, 1.644, -13.655], [-4.757, 7.35, -13.653], [3.452, 5.527, -13.423], [-2.919, 5.339, -13.208], [0.748, 2.578, -13.222], [-1.998, 8.278, -11.841], [-0.13, 3.955, -11.606], [-2.06, 2.609, -11.459], [-3.853, 4.107, -11.44], [-5.633, 8.178, -11.437], [-3.854, 9.693, -11.458], [-1.922, 6.874, -9.808], [-0.048, 5.401, -9.711], [-3.819, 5.477, -9.556], [1.887, 6.727, -9.564], [-5.731, 6.817, -9.545], [-7.668, 5.502, -9.515], [-1.902, 8.156, -7.777], [-0.039, 4.074, -7.739], [-1.952, 2.696, -7.679], [-3.836, 4.095, -7.666], [1.924, 2.767, -7.672], [-3.818, 9.524, -7.662], [-1.916, 6.816, -5.808], [-5.769, 6.817, -5.768], [-1.93, 1.345, -5.762], [-3.845, 5.454, -5.758], [0.011, 0.005, -5.754], [-0.014, 5.427, -5.792], [-3.846, 4.08, -3.846], [-3.846, 9.519, -3.846], [0.0, 4.08, -3.846], [-1.923, 8.159, -3.846], [1.923, 2.72, -3.846], [-1.923, 2.72, -3.846], [-1.923, 6.8, -1.923], [-5.77, 6.8, -1.923], [-1.923, 1.36, -1.923], [-3.846, 5.44, -1.923], [0.0, 0.0, -1.923], [0.0, 5.44, -1.923], [-3.846, 4.08, 0.0], [-3.846, 9.519, 0.0], [0.0, 4.08, 0.0], [-1.923, 8.159, 0.0], [1.923, 2.72, 0.0], [-1.923, 2.72, 0.0], [-1.923, 6.8, 1.923], [-5.77, 6.8, 1.923], [-1.923, 1.36, 1.923], [-3.846, 5.44, 1.923], [0.0, 0.0, 1.923], [0.0, 5.44, 1.923], [-3.846, 4.08, 3.846], [-3.846, 9.519, 3.846], [0.0, 4.08, 3.846], [-1.923, 8.159, 3.846], [1.923, 2.72, 3.846], [-1.923, 2.72, 3.846], [-1.93, 6.78, 5.722], [-5.736, 6.798, 5.778], [-1.942, 1.356, 5.811], [-3.836, 5.407, 5.79], [0.006, 0.026, 5.783], [-0.012, 5.418, 5.761], [-1.949, 8.194, 7.569], [-0.007, 3.949, 7.6], [-5.704, 8.186, 7.684], [-3.856, 4.055, 7.741], [-3.816, 9.592, 7.73], [-1.951, 2.642, 7.813], [-1.902, 6.657, 9.287], [0.02, 5.345, 9.42], [-5.745, 6.984, 9.682], [-3.878, 5.467, 9.664], [-7.533, 5.465, 9.721], [1.929, 6.647, 9.768], [-2.168, 7.677, 11.318], [-4.204, 3.79, 11.473], [-4.481, 7.302, 11.56], [-0.57, 4.562, 11.54], [-2.95, 9.942, 11.818], [-2.639, 5.431, 11.948], [1.357, 7.032, 12.072], [1.279, 2.826, 12.092], [-0.765, 6.809, 12.941], [-0.743, 2.754, 13.004], [-4.862, 5.242, 13.09], [-4.683, 9.474, 13.122], [0.779, 4.942, 13.345], [2.543, 6.048, 13.485], [-1.43, 4.74, 13.479], [-6.974, 6.217, 13.473], [-5.121, 7.308, 13.522], [-3.104, 3.397, 13.503], [-3.059, 7.549, 13.561], [-1.346, 8.703, 13.591], [-0.586, 5.691, 14.759], [-0.59, 1.638, 14.789], [-4.412, 8.418, 14.817], [-4.412, 4.349, 14.837], [1.24, 2.827, 14.929], [-2.618, 9.587, 15.027], [1.211, 6.834, 15.058], [-2.634, 5.481, 15.031], [-4.959, 6.316, 15.371], [-1.1, 3.594, 15.341], [-1.085, 7.677, 15.357], [2.745, 4.977, 15.403], [0.723, 4.761, 15.596], [-6.961, 6.142, 15.632], [-3.099, 3.391, 15.654], [-3.098, 7.46, 15.64], [-4.509, 8.346, 16.808], [-4.504, 4.276, 16.831], [-0.666, 5.628, 16.796], [-0.657, 1.575, 16.822], [-2.384, 8.379, 17.087], [-2.377, 4.295, 17.102], [1.456, 5.666, 17.077], [-6.236, 7.014, 17.114], [-6.896, 4.968, 17.33], [-3.046, 6.328, 17.344], [-3.043, 2.238, 17.353], [0.817, 3.608, 17.312], [-5.587, 8.009, 18.519], [-5.596, 3.923, 18.51], [-1.728, 5.291, 18.51], [-1.728, 1.205, 18.517], [2.572, 4.662, 18.805], [-5.122, 6.025, 18.792], [-1.275, 7.389, 18.779], [-1.263, 3.308, 18.799], [-3.543, 8.202, 19.093], [-3.543, 4.131, 19.108], [0.312, 5.498, 19.088], [0.312, 1.416, 19.113], [-6.928, 4.88, 19.365], [-3.078, 6.224, 19.381], [-3.077, 2.16, 19.372], [0.77, 3.52, 19.373], [-5.601, 7.923, 20.548], [-5.627, 3.846, 20.518], [-1.766, 5.172, 20.54], [-1.759, 1.156, 20.544], [1.433, 4.519, 20.816], [-6.26, 5.876, 20.828], [-2.446, 7.215, 20.809], [-2.41, 3.155, 20.826], [-4.138, 10.016, 21.085], [-4.155, 5.91, 21.09], [-0.313, 7.273, 21.056], [-0.271, 3.184, 21.103]]}}], "notes_on_the_results": {"notes": ["the search could add or remove atoms at the chemical potentials given, as if from a reservoir, and the interface energy includes what that gained; had the two crystals been their only source, with pure elements left over, the same cells would give 0.85 J/m², or less if those elements reacted in turn"]}, "run_times": ["structure search with the learned potential PET-MAD, 3 runs (180 to 303 atoms): 1,516 to 2,354 s each on 16 vCPUs (AMD EPYC).", "r²SCAN relaxation in our DFT code (303 atoms): 221 s on 60 vCPUs (AMD EPYC).", "r²SCAN single point in our DFT code (303 atoms): 1,025 s on 60 vCPUs (Intel Xeon).", "r²SCAN relaxation in our DFT code (180 atoms): 274 s on 16 vCPUs (AMD EPYC).", "r²SCAN single point in our DFT code (180 atoms): 189 s on 16 vCPUs (AMD EPYC)."]}